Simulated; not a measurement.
{"formula": "MnFe4B2P", "space_group": "I4/mcm", "property": "vacancy", "of": {"defect": "Mn vacancy", "charge": 0}, "method": {"name": "r²SCAN supercell, relaxed in a fixed cell", "program": "dft", "known_error": "In 25 pure metals the vacancy's energy was 0.3 eV from the measured one on average and up to 1.1 eV off; no alloy or metallic compound was checked, and of magnetic compounds only two oxides, whose O vacancies were 0.3 and 0.9 eV too high."}, "notes": ["It is in a ferromagnetic supercell of 80 atoms that repeats every 10.1 Å.", "In the compound the chemical potential of Mn is at most its element's, and wherever it is lower, the vacancy costs less by as much.", "The remaining notes are on the crystal's structure and ground state.", "r²SCAN puts the magnetic metals Cr, Fe and Co too low in energy beside many of their compounds, so one that has been made can seem unstable, most of all where that element is among its competing phases.", "r²SCAN can give a metal moments that are too large, or that the real one lacks, and can choose the wrong order."], "structure": {"cell": {"a": 5.515, "c": 10.255}, "sites": [["Mn", "4c", 0, 0, 0], ["Fe", "16l", 0.1686, 0.6686, 0.1407], ["B", "8h", 0.3829, 0.8829, 0], ["P", "4a", 0, 0, 0.25]], "relaxed_in": "r²SCAN", "starting_structure": "a calculated one from the Materials Project"}, "values": {"formation_energy_with_its_atom_put_in_its_element_eV": 1.37, "the_same_with_no_atom_moved_eV": 1.7, "element_as": "antiferromagnetic δ-Mn (space group Im-3m, lower in r²SCAN than its usual form)", "change_of_net_moment_muB": -3.6}, "ground_state": {"method": "r²SCAN", "program": "dft", "energy_above_hull_meV_per_atom": 38, "magnetic_order": "ferromagnetic"}, "notes_on_the_results": {"notes": ["Relaxing moves the nearest atoms: 4 B by 0.03 Å inwards; 8 Fe by 0.10 Å inwards; 2 P by 0.01 Å outwards.", "A learned potential (PET-OMat) gave DFT its first guess, and found no other low minimum by pushing the atoms around this vacancy."]}, "run_times": {"this_property": ["The learned potential PET-OMat, relaxations of a supercell with a vacancy (79 atoms, 1 defect position): 59 s on 16 vCPUs (AMD EPYC).", "r²SCAN relaxation in a fixed cell, 2 runs (3×3×3 k-mesh, spin-polarised): 47 s (80 atoms, 4 steps) and 53 s (79 atoms, 5 steps) on 16 vCPUs (AMD EPYC).", "r²SCAN single point, 3 runs (spin-polarised): from 41 s (79 atoms, 3×3×3 k-mesh) to 2.4 min (16 atoms, 960 k-points) on 16 vCPUs (AMD EPYC), summing to 5.3 min.", "r²SCAN single point (16 atoms, 135 k-points, spin-polarised): 23 s on 4 vCPUs (AMD EPYC).", "Together these used 2.2 vCPU-hours.", "Its runs, timed or not, include those on the perfect crystal, but not any shared ones behind its element's energy."]}}